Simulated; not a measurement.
{"formula": "Mn3RhN", "space_group": "Pm-3m", "property": "magnetocrystalline anisotropy and orbital moments", "method": {"name": "r²SCAN with spin–orbit coupling, in the projected form, by second variation, summed by tetrahedra, without the spins' canting", "program": "dft", "known_error": "On 20 ferromagnetic metals in our tests, given their measured structures and orders, it had the measured easy direction for 16 and the anisotropy constant within a factor of two for 10, but another order can reverse its sign. r²SCAN has no unique form for spins that can tilt. On 60 random magnets with small cells, in the DFT code but with smearing, older PAW data and coarser k-meshes, the spin–orbit part in its multicollinear form, which we trust less, differed from the projected form's by a median of 21%, and had the other sign for 6."}, "notes": ["The anisotropy is for 0 K, and includes the dipolar energy. We haven't tested the orbital moments against measurements.", "The remaining notes are on the crystal's structure and ground state.", "r²SCAN can give a metal moments that are too large, or that the real one lacks, and can choose the wrong order.", "r²SCAN's large moments on Mn made several metals' volumes over 5% too large in our tests."], "caution": "The crystal's structure or ground state is in some doubt; see the notes after the results.", "structure": {"cell": {"a": 3.927}, "sites": [["Mn", "3c", 0, 0.5, 0.5], ["Rh", "1a", 0, 0, 0], ["N", "1b", 0.5, 0.5, 0.5]], "relaxed_in": "r²SCAN", "starting_structure": "a measured one from the Crystallography Open Database"}, "values": {"anisotropy_constant_MJ_per_m3": -0.39, "anisotropy_energy_meV_per_magnetic_atom": -0.049, "easy_plane_at_right_angles_to": "c", "direction_is_clear_of_the_k_point_error": true, "orbital_moments_μB": {"spins along c": {"Mn": 0.014, "Rh": 0.017}, "spins along a": {"Mn": 0.013, "Rh": 0.013}}}, "ground_state": {"method": "r²SCAN", "program": "dft", "energy_above_hull_meV_per_atom": 0, "magnetic_order": "antiferromagnetic"}, "notes_on_the_results": {"notes": ["In the calculated order, spins are opposed in 2/3 of the Mn–Mn pairs at 2.78 Å and in 1/3 at 3.93 Å. The real crystal's pattern can be another.", "Spin–orbit coupling is added to the collinear state by second variation. In r²SCAN the spin moments within atomic spheres are Mn ±3.17 and ±2.91; Rh ±0.20 μB.", "The spins lie in the plane at right angles to c. Along c they cost 0.049 meV per magnetic atom more, so K = −0.387 MJ/m³, to within about 0.039 from the k-points and how they are summed. The order has less symmetry than the crystal, and this is for the domain whose spins are reversed by the shortest step along c and kept by that along a.", "In meV per magnetic atom, the energy along a less that along c is made of −0.059 from spin–orbit coupling in second variation with smearing, −0.002 from removing the smearing and +0.012 from the dipolar fields between the atoms (without a sample's shape). Half the change in each element's spin–orbit energy is Mn +0.016, Rh −0.073, N +0.000. That splits what two elements cause together equally between them, and would add up to the first part if second order were exact.", "Orbital moments are means over a site's atoms, projected on orthogonalised (Löwdin) atomic orbitals, in second variation, and positive where parallel to the atom's spin.", "The dipolar part is summed over the spin density of the run without spin–orbit coupling. It leaves out each atom's field on itself, taking an atom to be all the points that lie nearest to it.", "In its projected form, r²SCAN sees the spin density only along the direction that is being tested, so a tilt of the spins away from that direction has no exchange field. Symmetry lets the spins cant when they lie along some of these directions. The projected form leaves out the energy of that canting, which can exceed the whole anisotropy, and reverse its sign.", "The finest k-mesh has 3,456 points. The directions' energies are summed on it by tetrahedra, which have no smearing but converge more slowly with the k-mesh. The density, the spin and orbital moments and the elements' shares have a Gaussian smearing of 0.1 eV. The PAW data and the cutoff, of 561 eV, are the defaults of the DFT code.", "The remaining notes are on the crystal's structure and ground state.", "Learned potentials relaxed some other structures of this formula and put them higher, and DFT didn't calculate them, so one may still be lower.", "In its magnetic order, a distortion strains the crystal by up to 1.2% and shifts atoms by up to 0.06 Å, which is averaged out in the structure that is given."]}, "run_times": {"this_property": ["r²SCAN single point (10 atoms, 432 k-points, spin-polarised): 20 s on 4 vCPUs (Intel Xeon).", "NumPy and SciPy, dipolar sum over the spin density: 3 s on 4 vCPUs (Intel Xeon).", "r²SCAN single point with force-theorem magnetic anisotropy, continued from the converged state (10 atoms, 432 k-points, 3,456-point k-mesh for the non-self-consistent bands, spin-polarised): 4.1 min on 4 vCPUs (Intel Xeon).", "Together these used 18 vCPU-minutes."]}}